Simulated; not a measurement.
{"formula": "Lu2V2O7", "space_group": "Fd-3m", "property": "surface energy and work function", "of": {"face": "(1 1 0)", "terminations": ["LuVO3, with 2 O at 1.45 Å beneath it as cut", "2 O, with LuV at 0.30 Å beneath it as cut"]}, "method": {"name": "r²SCAN on a slab", "program": "dft", "known_error": "In our r²SCAN tests on four faces of Fe and Ni, work functions were 0.25 to 1.0 eV too low, and Fe's mean surface energy matched measurement; other magnets' are untested."}, "notes": ["The slab was started in the crystal's magnetic order, and no other was tried at the face.", "The surface stress is rough: in our test on one face of a metal, it went from 0.8 to 1.9 N/m with the mesh and the thickness.", "The moments are sizes, for each element's outermost atoms, however deep those lie. Each is within a sphere whose radius is about 0.4 of its atom's shortest bond, so a change in that bond at the face changes the value by that alone.", "The cut breaks 11.5 Lu–O (2.14 to 2.41 Å) and 8.7 V–O (1.93 Å) bonds per nm², for the two new faces together.", "The slab's two sides differ, so its energy and stress are their means, and any pair of numbers is in the order of the terminations.", "The slab's atoms weren't shaken in DFT, so any distortion that orders the orbitals at the face may have been missed. In our tests with a U on six faces whose ions have a choice of orbitals, shaking lowered two surface energies, by 12 and 23%.", "The slab is bare and stoichiometric. A learned potential (PET-OMat) chose its cut and starting positions, from which r²SCAN relaxed it, with its middle held. A reconstruction may have been missed, and no other thickness was tried.", "The remaining notes are on the crystal's structure and ground state.", "Without a U, r²SCAN can turn an insulating oxide or halide with moments into a metal.", "r²SCAN can give a metal moments that are too large, or that the real one lacks, and can choose the wrong order."], "caution": "Some of these results are doubtful; see the notes after them.", "values": {"mean_surface_energy_J_per_m2": 1.2, "work_function_eV": [4.04, 3.63], "mean_tensile_surface_stress_averaged_over_directions_N_per_m": 1.8, "outer_atoms_move_out_from_slab_middle_A": [{"Lu": -0.27, "V": -0.08, "O": {"least": -0.03, "greatest": 0.47}}, {"O": 0.03}], "moment_within_spheres_of_topmost_atoms_μB": [{"V": 1.02}, {"V": 0.7}], "their_moment_within_spheres_in_the_crystal_μB": [{"V": 0.83}, {"V": 0.83}]}, "structure": {"origin_choice": 2, "cell": {"a": 9.899}, "sites": [["Lu", "16c", 0, 0, 0], ["V", "16d", 0.5, 0.5, 0.5], ["O", "8a", 0.125, 0.125, 0.125], ["O", "48f", 0.418, 0.125, 0.125]], "relaxed_in": "r²SCAN", "starting_structure": "a calculated one from the Materials Project", "slab": {"atoms": 66, "thickness_A": 10.5, "surface_cell": {"a": 7.0, "b": 9.9, "gamma": 90.0}}}, "ground_state": {"method": "r²SCAN", "program": "dft", "energy_above_hull_meV_per_atom": 45, "magnetic_order": "ferromagnetic"}, "notes_on_the_results": {"notes": ["In r²SCAN+U (U = 1 eV on V) the crystal has a gap of 0.55 eV. Here it's relaxed and cut without the U, since our slabs can't be started from the orbitals that it fills with one. The slab's d or f electrons may still have settled in other orbitals than the crystal's, which isn't checked directly.", "The remaining notes are on the crystal's structure and ground state.", "Learned potentials relaxed some other structures of this formula and put them higher, and DFT didn't calculate them, so one may still be lower.", "The V ions lie on a symmetry axis and, by a rough count from the net moment, may have their d level partly filled, and no run started from a Jahn–Teller distortion that alternates from ion to ion. So r²SCAN could have missed a gap that needs such a distortion, or an order of the orbitals or charges."]}, "run_times": {"this_property": ["The learned potential PET-OMat, first guess at the structure, which DFT may not use (22 atoms): 9 s on 4 vCPUs (AMD EPYC).", "The learned potential PET-OMat, screening and relaxations of candidate slabs, 5 runs: from 7 s (at most 96 atoms) to 3.7 min (at most 96 atoms, 4 faces) on 16 vCPUs (AMD EPYC), summing to 11 min.", "r²SCAN relaxation in a fixed cell, 2 runs (spin-polarised, cell with vacuum): 99 min (66 atoms, 24 k-points, 11 steps) and 3.2 h (88 atoms, 18 k-points, 13 steps) on 16 vCPUs.", "r²SCAN relaxation in a fixed cell, 2 runs (110 atoms, 18 k-points, spin-polarised, cell with vacuum): 2.3 h (8 steps) and 2.7 h (11 steps) on 32 vCPUs (Intel Xeon).", "r²SCAN single point, 4 runs (spin-polarised): from 13 min (44 atoms, 480 k-points) to 87 min (110 atoms, 32 k-points, cell with vacuum) on 32 vCPUs, summing to 3.4 h.", "r²SCAN single point, 3 runs (spin-polarised): from 5.1 min (22 atoms, 912 k-points) to 35 min (66 atoms, 48 k-points, cell with vacuum) on 16 vCPUs, summing to 49 min.", "Together these used 363 vCPU-hours.", "These runs were for 4 cuts of its faces together."]}}